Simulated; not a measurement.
{"formula": "BaAu4Sn", "space_group": "C2/m", "property": "Mössbauer parameters", "of": {"nucleus": "119Sn"}, "method": {"name": "r²SCAN", "program": "dft", "known_error": "In our tests its isomer shifts missed 27 measured ones by 0.12 mm/s on average, and its splittings were typically a quarter off, and too large for tin(II)."}, "notes": ["The parameters are for atoms at rest. Velocities are for the γ ray of 23.87 keV. The splitting has the sign of eQVzz, for the excited level's tabulated quadrupole moment Q of −132 mb (Stone, IAEA, INDC(NDS)-0833, 2021).", "The isomer shift is against CaSnO₃ or SnO₂, from the density at the nucleus by a straight line that is fitted to the measured shifts of 27 sites. How well it ranks similar crystals hasn't been tested.", "Spin–orbit coupling is left out, which can move the gradients at and beside Au and Sn. In our tests it moved some heavy elements' by next to nothing, and Bi's in Bi₂Se₃ by over half."], "values": {"sites": {"Sn": {"isomer_shift_mm_per_s": 2.14, "quadrupole_splitting_mm_per_s": -0.5, "Vzz_1e21_V_per_m2": 5.8, "asymmetry": 0.51, "Vzz_axis": "at 88° to its shortest bond (to Au)"}}}, "structure": {"cell": {"a": 11.037, "b": 7.824, "c": 7.063, "beta": 108.06}, "sites": [["Ba", "4i", 0.1645, 0, 0.7708], ["Au", "4g", 0, 0.2601, 0], ["Au", "4i", 0.1531, 0, 0.2497], ["Au", "8j", 0.1216, 0.307, 0.4184], ["Sn", "4i", 0.4044, 0, 0.245]], "relaxed_in": "r²SCAN", "starting_structure": "a calculated one from the Alexandria database"}, "ground_state": {"method": "r²SCAN", "program": "dft", "energy_above_hull_meV_per_atom": 59, "magnetic_order": "none"}, "notes_on_the_results": {"notes": ["By Löwdin's projections, Sn's valence shell holds 1.60 s and 2.91 p electrons, of which the p orbital along the axis of Vzz holds 0.94 electrons, and the two across it 0.98 each on average. These counts move charge from anions to cations, so they compare only between sites with like neighbours, and to about 0.03 electron. In our tests an imbalance of under 0.2 electron followed the gradient poorly. In a few test crystals an s electron was worth about +3.6 mm/s of shift, and a p electron −0.4."]}, "run_times": {"this_property": ["r²SCAN single point with electric field gradients, 2 runs (12 atoms): 23 s (384 k-points) and 37 s (648 k-points) on 16 vCPUs (Intel Xeon).", "r²SCAN single point (12 atoms, 384 k-points): 40 s on 16 vCPUs (Intel Xeon).", "Together these used 27 vCPU-minutes."]}}